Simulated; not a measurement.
{"formula": "Y3InAl", "space_group": "Cmcm", "property": "magnetic ground state among collinear orders", "method": {"name": "r²SCAN", "program": "dft", "known_error": "On metals with no moment on V to Ni or in an f shell in our tests, it told rightly whether a magnet has a net moment or is an antiferromagnet in 4 of 7, gave moments to 7 of 18 that have no magnetic order, and made weak magnets' moments several times too large. Its competing phases and elements may have used any of our builds. Put on one zero, their energies agreed within 0.13 meV per atom in nine of ten, but about one magnetic run in fifty ended in another state."}, "notes": ["The moments are spins alone, and a site's is that within a sphere whose radius is about 0.4 of its atom's shortest bond.", "A label such as Y2 counts that element's sites, in the structure's order.", "The polarisation is averaged over about 0.1 eV."], "caution": "Some of these results are doubtful; see the notes after them.", "structure": {"cell": {"a": 4.926, "b": 22.077, "c": 4.926}, "sites": [["Y", "4c", 0, 0.0626, 0.25], ["Y", "4c", 0, 0.25, 0.25], ["Y", "4c", 0, 0.4373, 0.25], ["In", "4c", 0, 0.6556, 0.25], ["Al", "4c", 0, 0.8444, 0.25]], "relaxed_in": "r²SCAN", "starting_structure": "a calculated one from the Alexandria database"}, "values": {"magnetic_order": "ferromagnetic", "kind_of_order_is_decided_in_this_method": false, "net_moment_μB_per_formula_unit": 0.07, "magnetisation_T": 0.006, "site_moments_μB": {"Y2": 0.08}, "spin_polarisation_at_fermi_level_percent": 4, "list_of_orders": [{"order": "parallel spins", "energy_meV_per_magnetic_atom": 0}, {"order": "no moments", "energy_meV_per_magnetic_atom": 2.6}]}, "ground_state": {"method": "r²SCAN", "program": "dft", "energy_above_hull_meV_per_atom": 99}, "notes_on_the_results": {"notes": ["By their coarse meshes of k-points, the list's energies can be several meV off.", "Started from a learned potential's guess instead, DFT relaxes the crystal into another form, with space group Cmcm and 26.80 Å³ per atom, which is 14 meV per atom lower, and which the energy above the hull doesn't count. That form is ferromagnetic, with moments of up to 0.34 μB within atomic spheres.", "The magnetic order is undecided, since the lowest states are too close to rank with confidence. The values are for one of them. DFT often gives a metal weak moments that the real one lacks, so this one's may not be real.", "This is the lowest state found from eight collinear starts. The list's distances and energies, per magnetic atom, are from rougher runs with fewer k-points, on the structure relaxed from parallel spins. With the full k-points, and relaxed only where that promised a gain, the best other state lies 2.2 meV per magnetic atom higher. The atoms that count as magnetic here are 1/3 of the Y."]}}